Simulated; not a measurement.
{"formula": "Cr5B3", "space_group": "I4/mcm", "property": "relaxed structure and ground state", "method": {"name": "AM05", "program": "VASP 6.6.1", "in_general": "The crystal is relaxed with density functional theory in VASP, a plane-wave PAW code, using AM05, a GGA functional, with spin. DFT starts from a learned potential's guess (PET-MAD or PET-OMat) where that lies near the starting structure, and from the starting structure too where the guess goes far. A few collinear magnetic orders are tried wherever a moment survives, and the relaxation keeps the starting symmetry unless such an order lowers it. All this is at 0 K, for perfectly ordered crystals, without zero-point energy, spin–orbit coupling, a Hubbard U or long-range dispersion forces. VASP gives the energies, forces and stresses, and our own optimiser moves the atoms and the cell, with the stress corrected for the finite cutoff."}, "structure": {"cell": {"a": 5.379, "c": 9.842}, "sites": [["Cr", "4c", 0, 0, 0], ["Cr", "16l", 0.171, 0.671, 0.1462], ["B", "4a", 0, 0, 0.25], ["B", "8h", 0.3815, 0.8815, 0]], "relaxed_in": "AM05", "starting_structure": "a calculated one from the Materials Project", "before_relaxation": {"space_group": "I4/mcm", "cell": {"a": 5.41, "c": 9.864}, "sites": [["Cr", "4c", 0, 0, 0], ["Cr", "16l", 0.1711, 0.6711, 0.146], ["B", "4a", 0, 0, 0.25], ["B", "8h", 0.3819, 0.8819, 0]]}}, "values": {"volume_Å3_per_atom": 8.9, "density_g_per_cm3": 6.82, "formation_energy_eV_per_atom": -0.485, "band_gap_eV": 0.0, "magnetic_order": "none"}, "notes_on_the_results": {"notes": ["Relaxed Cr₅B₃: space group I4/mcm, 16 atoms in the primitive cell, 8.90 Å³ per atom, 6.82 g/cm³", "Neighbours: Cr1 has 6 B (4 at 2.15 and 2 at 2.46 Å) and 8 Cr at 2.46 Å [CrB₆ octahedron, uneven bonds]. Cr2 has 5 B (2 at 2.14, 1 at 2.15 and 2 at 2.24 Å) and 11 Cr at 2.37 to 2.88 Å. B1 has 10 Cr (8 at 2.24 and 2 at 2.46 Å). B2 has 1 B at 1.80 Å and 8 Cr (4 at 2.14 and 4 at 2.15 Å).", "Formation energy: −0.485 eV per atom, from bcc Cr (space group Im-3m) and α-rhombohedral B (space group R-3m).", "Magnetism: no moments. No lower state came from starting with parallel or opposed spins.", "Band gap (AM05): none, so it is a metal. The density of states at the Fermi level, averaged over about 0.1 eV, is 0.74 per eV per atom."]}, "run_times": {"this_calculation": ["The learned potential PET-OMat, first guess at the structure, which DFT may not use (16 atoms): 9 s on 4 vCPUs (AMD EPYC).", "VASP, AM05 single point, 17 runs: from 42 s (16 atoms, 200 k-points, light settings) to 7.3 min (32 atoms, 100 k-points, spin-polarised, light settings) on 32 vCPUs, summing to 39 min.", "The learned potential PET-OMat, finite-difference Hessian to precondition DFT's relaxation (16 atoms): 7 s on 4 vCPUs (Intel Xeon).", "VASP, AM05 relaxation (16 atoms, 147 k-points, 4 steps): 2.4 min on 32 vCPUs (AMD EPYC).", "VASP, AM05 single point with band energies (16 atoms, 300 k-points, bands at 90 k-points): 4.5 min on 32 vCPUs (Intel Xeon).", "Together these used 25 vCPU-hours."]}}